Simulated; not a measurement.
{"property": "charge levels of a point defect", "host": "monoclinic HfO₂", "formula": "HfO2", "space_group": "P2_1/c", "defect": "Nb on a site of Hf", "symbol": "Nb_Hf", "method": "The defects' values and the gaps are calculated by DFT, and not measured. The main ones are the hybrid HSE06's, with PBE0's and r²SCAN's beside them where those were obtained. The program is the DFT code, a plane-wave PAW code, at 420 eV, with one mean-value k-point in each supercell. In every functional the cell is held at r²SCAN's lattice, and the host's sites and the distances between them are r²SCAN's. At each charge r²SCAN relaxed many starts in the small cell (sites, bonds made or broken, spins and random moves), and the best of those in the main cell. HSE06 then relaxed the best few at the charges that might be stable, with further starts where a carrier might settle on one atom. PBE0, whose gap is wider, relaxed HSE06's lowest states again. Charged cells have Kumagai and Oba's correction (Phys. Rev. B 89, 195205), by our own code, with the static permittivity. Band edges are the perfect crystal's in the same functional, a hybrid's from a coarse mesh plus r²SCAN's change to a fine one, and they aren't shifted to the measured gap. As a check of the size, r²SCAN's lowest structures were relaxed again in the large cell. There is no spin–orbit coupling, dispersion term or vibrational energy. Each run's spin is collinear and fixed. Open shells with no net spin were tried only on dangling bonds in a covalent crystal, or where some moments had turned over by themselves. Holes on separate anions were mostly tried only with parallel spins, so their net spin is undecided.", "known_error": "Against 60 measured levels of pairs, most of them in Si and none a deep one in an oxide, this method's HSE06 missed by 0.09 eV on average and by at most 0.42, so close levels or spins may be in the wrong order, and 14 of the 60 came out metastable or at or beyond a band's edge. Against 18 measured binding energies HSE06 missed by 0.21 eV on average and by at most 0.74, nearly always binding too strongly. Other functionals' values weren't checked against measurements. Levels in wide-gap oxides and nitrides are probably less sure, since they move with the share of exact exchange. The large cell moved about 95% of r²SCAN's levels and bindings by 0.09 eV or less, though it tends to move a layered host's further. Searching 61 defects again, with three times the random moves, found a lower state in HSE06 for 5 of them, by 0.2 to 0.5 eV, and at 7 of 183 stable charges.", "definitions": "Each charge has the lowest sites, shape and spin that were found for it, so a level may join states on unlike sites. Levels are thermodynamic. Stable charges, structures and unlabelled values are HSE06's. A level at or just beyond an edge is of a localised state, and may lie inside the real gap, above all where HSE06's is too narrow. Another functional's values are for the same charges, from its own valence band, and may lie outside its own gap. They're left out where no such state was obtained in it, or its lowest isn't counted. A state isn't counted if a carrier has over 30% of its weight spread on the far half of the atoms, so shallow, hydrogen-like levels are missing, and such a donor or acceptor shows as charged across the gap. Nor is one in which the host breaks down at an extreme charge, by joining its anions with more holes than the parts bring or by further atoms leaving their sites, though most that have a milder charge's shape do count, as do most pairs with v_O at +2. Such states weren't searched in full. A state's energy is its cell's less the perfect cell's, with its electrons exchanged at the valence band's top and no reservoir for its atoms. Its nearest atoms are in Å from its middle. An atom's moment is the spin in its share of the cell, which can be a neighbour's dangling bond's. A small v is a vacancy.", "band_gap_eV": {"HSE06": 5.69, "PBE0": 6.45, "r2SCAN": 4.59}, "stable_charges_in_HSE06": [1, 0, -1], "charge_transition_levels": [{"transition": "(+1/0)", "above_valence_band_eV": {"HSE06": 3.75, "PBE0": 4.13, "r2SCAN": 3.15, "r2SCAN_in_the_large_cell": 3.15}, "below_conduction_band_in_HSE06_eV": 1.94}, {"transition": "(0/-1)", "above_valence_band_eV": {"HSE06": 4.51, "PBE0": 4.9, "r2SCAN": 3.76, "r2SCAN_in_the_large_cell": 3.76}, "below_conduction_band_in_HSE06_eV": 1.17}], "states": [{"method": "HSE06", "charge": 1, "stable_for_fermi_levels_eV": [0.0, 3.75], "net_spin_μB": 0, "structure": "One Nb lies on a 7-fold site of Hf, with 7 O at 1.92 to 2.24 Å.", "energy_eV": {"HSE06": 11166.906}, "of_which_Kumagai_Oba_correction_eV": 0.02, "nearest_atoms": ["Nb 0.00 0.00 0.00", "O -1.12 1.40 0.67", "O -1.60 -1.08 -0.27", "O 0.63 -1.43 1.32", "O -0.69 0.60 -1.84", "O 1.52 1.05 -0.93", "O 1.12 1.00 1.60", "O 1.08 -1.55 -1.21"]}, {"method": "HSE06", "charge": 0, "stable_for_fermi_levels_eV": [3.75, 4.51], "net_spin_μB": 1, "structure": "One Nb lies on a 7-fold site of Hf, with 7 O at 2.00 to 2.25 Å. Its largest moments, in μB, are 0.76 on Nb.", "energy_eV": {"HSE06": 11170.656}, "of_which_Kumagai_Oba_correction_eV": 0, "nearest_atoms": ["Nb 0.00 0.00 0.00", "O -1.14 1.46 0.74", "O -1.66 -1.14 -0.27", "O -0.71 0.61 -1.85", "O 1.57 1.09 -0.97", "O 0.62 -1.50 1.42", "O 1.13 1.01 1.64", "O 1.09 -1.57 -1.19"]}, {"method": "HSE06", "charge": -1, "stable_for_fermi_levels_eV": [4.51, 5.69], "net_spin_μB": 2, "structure": "One Nb lies on a 7-fold site of Hf, with 7 O at 2.10 to 2.27 Å. Its largest moments, in μB, are 1.47 on Nb.", "energy_eV": {"HSE06": 11175.171}, "of_which_Kumagai_Oba_correction_eV": 0.167, "nearest_atoms": ["Nb 0.00 0.00 0.00", "O -1.77 -1.10 -0.26", "O -1.24 1.54 0.77", "O -0.79 0.68 -1.86", "O 1.61 1.14 -1.01", "O 0.61 -1.52 1.49", "O 1.07 -1.59 -1.19", "O 1.13 1.06 1.67"]}, {"method": "HSE06", "charge": -2, "stable_for_fermi_levels_eV": null, "net_spin_μB": 1, "structure": "One Nb lies on a 7-fold site of Hf, with 7 O at 2.10 to 2.30 Å. Its largest moments, in μB, are 0.96 on Nb.", "energy_eV": {"HSE06": 11181.082}, "of_which_Kumagai_Oba_correction_eV": 0.507}, {"method": "HSE06", "charge": -3, "stable_for_fermi_levels_eV": null, "net_spin_μB": 0, "structure": "One Nb lies 0.46 Å from a 7-fold site of Hf, with 7 O at 2.03 to 2.62 Å and 1 Hf at 2.77 Å.", "energy_eV": {"HSE06": 11187.098}, "of_which_Kumagai_Oba_correction_eV": 1.006}, {"method": "HSE06", "charge": -4, "stable_for_fermi_levels_eV": null, "net_spin_μB": 1, "structure": "One Nb lies 0.57 Å from a 7-fold site of Hf, with 6 O at 2.11 to 2.72 Å and 1 Hf at 2.74 Å. Its largest moments, in μB, are 0.68 on Nb.", "energy_eV": {"HSE06": 11193.057}, "of_which_Kumagai_Oba_correction_eV": 1.666}, {"method": "HSE06", "charge": -5, "stable_for_fermi_levels_eV": null, "net_spin_μB": 0, "structure": "One Nb lies between the sites, with 5 O at 2.09 to 2.31 Å and 3 Hf at 2.78 to 2.80 Å. A 7-fold site of Hf is empty, 1.87 Å from the Nb.", "energy_eV": {"HSE06": 11199.738}, "of_which_Kumagai_Oba_correction_eV": 2.583}], "search": {"charges_tried": [-5, -4, -3, -2, -1, 0, 1, 2, 3], "r2SCAN_relaxations_in_the_small_cell": 463, "r2SCAN_relaxations_in_the_main_cell": 31, "HSE06_relaxations": 20}, "host_crystal": {"lattice": "relaxed in r²SCAN", "primitive_cell_Å": ["5.1140 0.0000 -0.0063", "0.0000 5.1815 0.0000", "-0.8642 0.0000 5.2243"], "atoms_Å": ["Hf 0.8923 0.2168 1.5230", "Hf 3.3574 4.9648 3.6950", "Hf 3.7896 2.8075 1.0828", "Hf 0.4602 2.3740 4.1351", "O -0.1845 3.8465 2.7241", "O 4.4343 1.3350 2.4938", "O 4.0022 1.2557 5.1060", "O 0.2476 3.9258 0.1120", "O 1.6318 0.8613 3.4243", "O 2.6180 4.3202 1.7937", "O 2.1859 3.4521 4.4058", "O 2.0639 1.7294 0.8121"], "static_permittivity_in_r2SCAN_xx_yy_zz": [19.8, 18.3, 15.0], "supercells": {"small": {"atoms": 96, "nearest_image_Å": 10.6}, "main": {"atoms": 144, "nearest_image_Å": 12.4, "matrix": [[-1, 2, -1], [1, 2, 1], [2, -1, -1]], "k_point": [0.23, -0.23, -0.208]}, "large": {"atoms": 288, "nearest_image_Å": 15.9}}}, "notes_on_the_results": {"notes_with_values_in_HSE06_unless_they_name_another_method": ["In HSE06 the host traps a hole by itself, 0.10 eV from the band's edge, so a further one that a defect holds no more than 0.05 eV deeper isn't counted."]}, "run_times": ["search of many r²SCAN relaxations, four at a time, in the small cell, 9 runs (96 atoms): 1,319 to 4,280 s each on 16 vCPUs (AMD EPYC).", "r²SCAN relaxation, in the main cell, 32 runs: 74 to 775 s each on 8 vCPUs (AMD EPYC).", "HSE06 band edges, in the primitive cell (12 atoms): 17 s on 32 vCPUs (AMD EPYC).", "r²SCAN band edges, in the primitive cell, 2 runs (12 atoms): 8 to 42 s each on 32 vCPUs (AMD EPYC).", "HSE06 relaxation, in the main cell, 21 runs: 7 to 38 s each on one H100.", "r²SCAN relaxation, in the large cell: 94 s on 32 vCPUs (AMD EPYC).", "r²SCAN relaxation, in the large cell, 6 runs: 8 to 17 s each on one H100.", "PBE0 relaxation, in the main cell, 8 runs: 6 to 22 s each on one H100.", "PBE0 band edges, in the primitive cell (12 atoms): 15 s on 32 vCPUs (AMD EPYC)."]}